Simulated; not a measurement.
{"formula": "BaSr2CaS4", "space_group": "P2/m", "property": "electronic permittivity and Born charges", "method": {"name": "HSE06 perturbation theory, with the ions held, on the structure from r²SCAN+rVV10", "program": "dft", "known_error": "In our tests of HSE06 on 19 crystals without moments, the electronic permittivity was typically 2% from the measured one, and at worst 35% too low."}, "notes": ["The indices and the reflectance, at normal incidence, hold well below the gap and above the vibrations, and the polarisability is by Clausius and Mossotti's relation. A single permittivity is a mean over directions, and the single index and the reflectance follow from the mean electronic permittivity. The principal indices are listed lowest first, and the birefringence is their spread.", "Tensors have x along a and y in the plane of a and b, and a Born tensor is that of the atom at its site's listed position, with a row for each direction of the field. An element's sites are numbered in the structure's order.", "The structure's stability wasn't tested in HSE06.", "The remaining notes are on the crystal's structure and ground state.", "The gap in r²SCAN+rVV10 is typically 20 to 30% too narrow, by our tests."], "structure": {"cell": {"a": 7.394, "b": 4.269, "c": 7.409, "beta": 109.41}, "sites": [["Ba", "1a", 0, 0, 0], ["Sr", "1e", 0.5, 0.5, 0], ["Sr", "1g", 0.5, 0, 0.5], ["Ca", "1f", 0, 0.5, 0.5], ["S", "2m", 0.2464, 0, 0.737], ["S", "2n", 0.2554, 0.5, 0.2647]], "relaxed_in": "r²SCAN+rVV10", "starting_structure": "a calculated one from the Alexandria database"}, "values": {"electronic_permittivity": 4.32, "refractive_index": 2.08, "principal_refractive_indices": [2.078, 2.078, 2.081], "birefringence": 0.004, "reflectance_below_the_gap": 0.123, "electronic_polarisability_Å3_per_formula_unit": 27.7, "electronic_permittivity_tensor": [[4.32, 0, 0], [0, 4.32, 0], [0, 0, 4.33]], "born_charges_e": [{"site": "Ba", "mean": 2.55, "tensor": [[2.47, 0, 0], [0, 2.53, 0], [0, 0, 2.64]]}, {"site": "Sr1", "mean": 2.4, "tensor": [[2.41, 0, 0.01], [0, 2.35, 0], [0, 0, 2.44]]}, {"site": "Sr2", "mean": 2.35, "tensor": [[2.4, 0, 0.02], [0, 2.37, 0], [0.02, 0, 2.29]]}, {"site": "Ca", "mean": 2.36, "tensor": [[2.37, 0, -0.02], [0, 2.39, 0], [-0.02, 0, 2.32]]}, {"site": "S1", "mean": -2.4, "tensor": [[-2.42, 0, 0.02], [0, -2.39, 0], [0.02, 0, -2.41]]}, {"site": "S2", "mean": -2.43, "tensor": [[-2.41, 0, -0.02], [0, -2.44, 0], [-0.02, 0, -2.43]]}]}, "ground_state": {"method": "r²SCAN+rVV10", "program": "dft", "energy_above_hull_meV_per_atom": 47, "magnetic_order": "none"}, "run_times": {"this_property": ["HSE06 single point (8 atoms, 16 k-points): 14 s on 16 vCPUs (Intel Xeon).", "HSE06 DFPT permittivity and Born charges with their ground state (8 atoms, 16 k-points, further k-points of its own for the field's response): 4.1 min on 16 vCPUs (Intel Xeon).", "Together these used 70 vCPU-minutes."]}}